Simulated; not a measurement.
{"material": "SrZr₀.₅Hf₀.₅O₃/PbHfO₃ on SrZr₀.₅Hf₀.₅O₃(001)", "family": "junctions of perovskite oxides", "design": {"substrate": "SrZr0.5Hf0.5O3", "face": "001", "first": "SrZr0.5Hf0.5O3", "second": "PbHfO3"}, "junction": "SrZr₀.₅Hf₀.₅O₃/PbHfO₃ on SrZr₀.₅Hf₀.₅O₃(001)", "structure": "perovskite", "substrate": "SrZr₀.₅Hf₀.₅O₃", "face": "(001)", "method": {"program": "dft", "version": "0.2.0 for most permittivities and relaxations of superlattices", "settings": "PAW at 520 eV. Each layer is relaxed in r²SCAN as a strained bulk crystal. Its band edges are those of a dielectric-dependent hybrid, which is PBE0 with its share of exact exchange set once to the inverse of the layer's electronic permittivity in r²SCAN. r²SCAN adds the shifts from a finer k-mesh and from spin–orbit coupling. The potentials at the atoms of an r²SCAN superlattice line up the two layers, whose middles are held while the interfaces relax, and the barriers are the mean of its two interfaces'."}, "check_against_measurements": {"summary": "The barrier for holes was compared with five measured junctions (Schafranek et al., 2011; Treske et al., 2015; Baniecki et al., 2017; Kim et al., 2019; Hoffmann et al., 2026), which are too few for a verdict. Two of the five are photoemission values that their authors think 0.3 and 0.4 eV too small, and two more junctions were left out since laboratories disagree. Its mean error was 0.58 eV in a value, more than the measured values' mean size of 0.34 eV, and 0.43 eV in a change between two junctions, which beats predicting no change (0.73 eV) only through one of the five. Two barriers calculated as 1.1 eV were measured as 0.16 and 0.30 eV, and one calculated as −0.54 eV as 0.15 eV. HSE06, which hadn't been chosen beforehand, did better on the same five, with 0.37 eV in a value and 0.16 eV in a change. The barrier for electrons did worse than predicting no change, with a mean error of 1.2 eV on six junctions, whose values were derived from valence offsets and gaps, or from tunnelling fits that their authors call underestimates (Kim et al., 2017 and 2019; Cho et al., 2021). Alloys and the gaps are unchecked.", "properties": {"barrier for holes": {"bar": "missed, with too few cases, an error in a change of 0.43 eV, against a bar of 0.35 and 0.73 for predicting no change, and an error in a value of 0.58 eV, against a bar of 0.17", "least_change_taken_as_resolved": "0.75 eV"}}, "failed": {"barrier for electrons": "an error in a change of 0.83 eV, against a bar of 0.13 and 0.27 for predicting no change"}}, "warnings": "An alloy is one small ordered cell, the interfaces are undoped, and the atoms don't vibrate. Whether a layer could be grown, or would relax its strain, separate or take another structure, is untested. Each bulk layer keeps a centre of inversion, so a ferroelectric is calculated unpolarised. The superlattice's free planes can polarise. In five junctions with a titanate, barring their moves in the plane changed the r²SCAN line-up by up to 0.05 eV. Relaxed in the DFT code's r²SCAN, eleven alloys' lattice constants lay from 0.1% below to 0.8% above the interpolated ones, so an alloy's strains can be out by that much. Two B cations in equal amounts are in rock-salt order, whose gap may be far from a random alloy's. The layers share an AO plane at one interface and a BO₂ plane at the other, and the barriers are the mean of the two. Those planes leave no charge even where the cations' valences differ, so any electron gas is left out.", "definitions": "The barrier for electrons is the second layer's conduction edge less the first's, and that for holes is the first's valence edge less the second's. Of the four methods, the last is the result, and the only one that the check against measurements speaks of. The substrate only sets the lattice in the plane. Strain is positive under tension, against a lattice that in an alloy is interpolated linearly between calculated ones.", "barriers_from_the_first_layer_into_the_second_eV": {"r²SCAN": {"electrons": -0.59, "holes": -0.691}, "HSE06": {"electrons": -0.762, "holes": -0.98}, "dielectric-dependent hybrid": {"electrons": -0.959, "holes": -1.304}, "that hybrid with spin–orbit coupling": {"electrons": -1.309, "holes": -1.277}}, "calculated_alignment": "straddling (type I)", "layers": [{"material": "SrZr₀.₅Hf₀.₅O₃", "is_an_ordered_model_of_an_alloy": true, "strains_along_the_cell_vectors_in_the_plane_percent": [0.0, 0.0], "principal_strains_in_the_plane_percent": [0.0, 0.0], "strain_along_the_growth_percent": -0.1, "mean_bonds_A": {"Zr–O": 2.099, "Hf–O": 2.083}, "mean_B_O_B_angles_degrees": {"in the plane": 157.1, "across the plane": 156.4}, "electronic_permittivity_r2scan": 4.16, "share_of_exact_exchange": 0.24, "orbitals_of_the_edges_r2scan": {"valence": {"O 2p": 0.979, "Sr 5s": 0.009}, "conduction": {"O 2p": 0.025, "Zr 4d": 0.577, "Hf 5d": 0.398}}, "gap_eV": {"r²SCAN": 4.507, "HSE06": 5.542, "dielectric-dependent hybrid": 6.21, "that hybrid with spin–orbit coupling": 6.167}, "structure_before_relaxing_A": {"symbols": ["O", "O", "O", "O", "O", "O", "O", "O", "O", "O", "O", "O", "Zr", "Hf", "Hf", "Zr", "Sr", "Sr", "Sr", "Sr"], "cell": [[5.796, 0.0, 0.0], [0.0, 5.796, 0.0], [0.0, 0.0, 8.197]], "positions": [[1.3041, 1.5939, -0.20492], [4.2021, 1.3041, 0.20492], [1.5939, 4.4919, -0.20492], [4.4919, 4.2021, 0.20492], [0.289808, 0.0, 2.04925], [2.608192, 2.898, 2.04925], [1.3041, 1.5939, 4.30342], [4.2021, 1.3041, 3.89358], [1.5939, 4.4919, 4.30342], [4.4919, 4.2021, 3.89358], [-0.289808, 0.0, 6.14775], [3.187808, 2.898, 6.14775], [0.0, 0.0, 0.0], [2.898, 2.898, 0.0], [0.0, 0.0, 4.0985], [2.898, 2.898, 4.0985], [2.898, 0.0, 2.04925], [0.0, 2.898, 2.04925], [2.898, 0.0, 6.14775], [0.0, 2.898, 6.14775]]}, "structure_after_relaxing_A": {"symbols": ["O", "O", "O", "O", "O", "O", "O", "O", "O", "O", "O", "O", "Zr", "Hf", "Hf", "Zr", "Sr", "Sr", "Sr", "Sr"], "cell": [[5.796, 0.0, 0.0], [0.0, 5.796, 0.0], [-0.002246, 0.0, 8.189065]], "positions": [[1.258026, 1.649595, 7.879129], [4.145731, 1.257909, 0.310324], [1.648023, 4.538091, 7.878741], [4.535728, 4.146405, 0.309935], [0.416595, 0.094715, 2.05518], [2.480282, 2.992715, 2.039353], [1.246607, 1.640091, 4.404856], [4.157149, 1.248405, 3.784597], [1.636605, 4.547595, 4.404468], [4.547146, 4.155909, 3.784209], [5.377159, -0.094715, 6.133885], [3.313472, 2.803285, 6.149712], [-0.0, -0.0, -0.0], [2.898, 2.898, -0.0], [-0.001123, -0.0, 4.094532], [2.896877, 2.898, 4.094532], [2.930439, -0.157809, 2.046611], [-0.033562, 2.740191, 2.047921], [2.863315, 0.157809, 6.142454], [0.031316, 3.055809, 6.141144]]}}, {"material": "PbHfO₃", "is_an_ordered_model_of_an_alloy": false, "strains_along_the_cell_vectors_in_the_plane_percent": [-0.31, -0.31], "principal_strains_in_the_plane_percent": [-0.31, -0.31], "strain_along_the_growth_percent": 0.19, "mean_bonds_A": {"Hf–O": 2.087}, "mean_B_O_B_angles_degrees": {"in the plane": 158.9, "across the plane": 159.6}, "electronic_permittivity_r2scan": 5.77, "share_of_exact_exchange": 0.173, "orbitals_of_the_edges_r2scan": {"valence": {"O 2p": 0.763, "Pb 6s": 0.228}, "conduction": {"O 2s": 0.153, "O 2p": 0.068, "Hf 5s": 0.009, "Hf 6s": 0.008, "Hf 5d": 0.086, "Pb 6p": 0.675}}, "gap_eV": {"r²SCAN": 3.226, "HSE06": 3.8, "dielectric-dependent hybrid": 3.947, "that hybrid with spin–orbit coupling": 3.581}, "structure_before_relaxing_A": {"symbols": ["O", "O", "O", "O", "O", "O", "O", "O", "O", "O", "O", "O", "Hf", "Hf", "Hf", "Hf", "Pb", "Pb", "Pb", "Pb"], "cell": [[5.796, 0.0, 0.0], [0.0, 5.796, 0.0], [0.0, 0.0, 8.237311]], "positions": [[1.3041, 1.5939, -0.205939], [4.2021, 1.3041, 0.205939], [1.5939, 4.4919, -0.205939], [4.4919, 4.2021, 0.205939], [0.289792, 0.0, 2.059328], [2.608208, 2.898, 2.059328], [1.3041, 1.5939, 4.324594], [4.2021, 1.3041, 3.912717], [1.5939, 4.4919, 4.324594], [4.4919, 4.2021, 3.912717], [-0.289792, 0.0, 6.177983], [3.187792, 2.898, 6.177983], [0.0, 0.0, 0.0], [2.898, 2.898, 0.0], [0.0, 0.0, 4.118655], [2.898, 2.898, 4.118655], [2.898, 0.0, 2.059328], [0.0, 2.898, 2.059328], [2.898, 0.0, 6.177983], [0.0, 2.898, 6.177983]]}, "structure_after_relaxing_A": {"symbols": ["O", "O", "O", "O", "O", "O", "O", "O", "O", "O", "O", "O", "Hf", "Hf", "Hf", "Hf", "Pb", "Pb", "Pb", "Pb"], "cell": [[5.796, 0.0, 0.0], [0.0, 5.796, 0.0], [0.0, 0.0, 8.237537]], "positions": [[1.262358, 1.634279, 7.961385], [4.160358, 1.263721, 0.276152], [1.635642, 4.532279, 7.961385], [4.533642, 4.161721, 0.276152], [0.368362, 0.037661, 2.059384], [2.529638, 2.935661, 2.059384], [1.262358, 1.634279, 4.394921], [4.160358, 1.263721, 3.842617], [1.635642, 4.532279, 4.394921], [4.533642, 4.161721, 3.842617], [5.427638, -0.037661, 6.178153], [3.266362, 2.860339, 6.178153], [0.0, -0.0, 0.0], [2.898, 2.898, 0.0], [0.0, 0.0, 4.118769], [2.898, 2.898, 4.118769], [2.926504, -0.067558, 2.059384], [-0.028504, 2.830442, 2.059384], [2.869496, 0.067558, 6.178153], [0.028504, 2.965558, 6.178153]]}}], "superlattice": {"thicknesses_A": {"PbHfO₃": 22.7, "SrZr₀.₅Hf₀.₅O₃": 26.6}, "atoms_held": [1, 3, 6, 8, 11, 14, 17, 20, 23, 26, 29, 31, 34, 36, 39, 42, 45, 48, 51, 53, 56, 59, 63, 66, 70, 73, 76, 79, 82, 85, 89, 92, 95, 98, 102, 105, 108, 111, 115, 118], "structure_before_relaxing_A": {"symbols": ["O", "O", "O", "O", "O", "O", "O", "O", "O", "O", "O", "O", "O", "O", "O", "O", "O", "O", "O", "O", "O", "O", "O", "O", "O", "O", "O", "O", "O", "O", "O", "O", "O", "Hf", "Hf", "Hf", "Hf", "Hf", "Hf", "Hf", "Hf", "Hf", "Hf", "Hf", "Pb", "Pb", "Pb", "Pb", "Pb", "Pb", "Pb", "Pb", "Pb", "Pb", "Pb", "O", "O", "O", "O", "O", "O", "O", "O", "O", "O", "O", "O", "O", "O", "O", "O", "O", "O", "O", "O", "O", "O", "O", "O", "O", "O", "O", "O", "O", "O", "O", "O", "O", "O", "O", "O", "O", "O", "O", "Zr", "Zr", "Zr", "Hf", "Hf", "Hf", "Hf", "Hf", "Hf", "Hf", "Zr", "Zr", "Zr", "Sr", "Sr", "Sr", "Sr", "Sr", "Sr", "Sr", "Sr", "Sr", "Sr", "Sr", "Sr", "Sr"], "cell": [[5.796, 0.0, 0.0], [0.0, 5.796, 0.0], [-0.0073, 0.0, 49.267688]], "positions": [[1.255059, 1.634279, 48.991536], [1.262358, 1.634279, 7.961385], [1.262358, 1.634279, 16.198922], [4.160358, 1.263721, 8.513689], [4.160358, 1.263721, 16.751226], [1.628343, 4.532279, 48.991536], [1.635642, 4.532279, 7.961385], [1.635642, 4.532279, 16.198922], [4.533642, 4.161721, 8.513689], [4.533642, 4.161721, 16.751226], [0.368362, 0.037661, 2.059384], [0.368362, 0.037661, 10.296921], [0.368362, 0.037661, 18.534458], [2.529638, 2.935661, 2.059384], [2.529638, 2.935661, 10.296921], [2.529638, 2.935661, 18.534458], [1.262358, 1.634279, 4.394921], [1.262358, 1.634279, 12.632458], [1.262358, 1.634279, 20.869995], [4.160358, 1.263721, 3.842617], [4.160358, 1.263721, 12.080154], [4.160358, 1.263721, 20.317691], [1.635642, 4.532279, 4.394921], [1.635642, 4.532279, 12.632458], [1.635642, 4.532279, 20.869995], [4.533642, 4.161721, 3.842617], [4.533642, 4.161721, 12.080154], [4.533642, 4.161721, 20.317691], [5.427638, 5.758339, 6.178153], [5.427638, 5.758339, 14.41569], [3.266362, 2.860339, 6.178153], [3.266362, 2.860339, 14.41569], [3.266362, 2.860339, 22.653227], [-0.0, -0.0, -0.0], [-0.0, -0.0, 8.237537], [-0.0, -0.0, 16.475074], [2.898, 2.898, 8.237537], [2.898, 2.898, 16.475074], [-0.0, -0.0, 4.118769], [-0.0, -0.0, 12.356306], [-0.0, -0.0, 20.593843], [2.898, 2.898, 4.118769], [2.898, 2.898, 12.356306], [2.898, 2.898, 20.593843], [2.926504, 5.728442, 2.059384], [2.926504, 5.728442, 10.296921], [2.926504, 5.728442, 18.534458], [5.767496, 2.830442, 2.059384], [5.767496, 2.830442, 10.296921], [5.767496, 2.830442, 18.534458], [2.869496, 0.067558, 6.178153], [2.869496, 0.067558, 14.41569], [0.028504, 2.965558, 6.178153], [0.028504, 2.965558, 14.41569], [0.028504, 2.965558, 22.653227], [1.259711, 1.649595, 24.390557], [1.257465, 1.649595, 32.579622], [1.255219, 1.649595, 40.768687], [4.14517, 1.257909, 25.010817], [4.142924, 1.257909, 33.199882], [4.140678, 1.257909, 41.388947], [4.145731, 1.257909, 0.310324], [1.649708, 4.538091, 24.390169], [1.647462, 4.538091, 32.579234], [1.645216, 4.538091, 40.768299], [4.535167, 4.146405, 25.010428], [4.532921, 4.146405, 33.199493], [4.530675, 4.146405, 41.388558], [4.535728, 4.146405, 0.309935], [0.416034, 0.094715, 26.755673], [0.413788, 0.094715, 34.944738], [0.411542, 0.094715, 43.133803], [2.479721, 2.992715, 26.739846], [2.477475, 2.992715, 34.928911], [2.475229, 2.992715, 43.117976], [1.246046, 1.640091, 29.105349], [1.2438, 1.640091, 37.294414], [1.241554, 1.640091, 45.483479], [4.156588, 1.248405, 28.48509], [4.154342, 1.248405, 36.674155], [4.152096, 1.248405, 44.86322], [1.636044, 4.547595, 29.104961], [1.633798, 4.547595, 37.294026], [1.631552, 4.547595, 45.483091], [4.546585, 4.155909, 28.484702], [4.544339, 4.155909, 36.673767], [4.542093, 4.155909, 44.862832], [5.378844, 5.701285, 22.645313], [5.376598, 5.701285, 30.834378], [5.374352, 5.701285, 39.023443], [5.372106, 5.701285, 47.212508], [3.312911, 2.803285, 30.850205], [3.310665, 2.803285, 39.03927], [3.308419, 2.803285, 47.228335], [-0.000561, 0.0, 24.700493], [-0.002807, 0.0, 32.889558], [-0.005053, 0.0, 41.078623], [2.897439, 2.898, 24.700493], [2.895193, 2.898, 32.889558], [2.892947, 2.898, 41.078623], [2.898, 2.898, 0.0], [-0.001684, 0.0, 28.795025], [-0.00393, 0.0, 36.98409], [-0.006176, 0.0, 45.173155], [2.896316, 2.898, 28.795025], [2.89407, 2.898, 36.98409], [2.891824, 2.898, 45.173155], [2.929878, 5.638191, 26.747104], [2.927632, 5.638191, 34.936169], [2.925386, 5.638191, 43.125234], [5.761877, 2.740191, 26.748414], [5.759631, 2.740191, 34.937479], [5.757385, 2.740191, 43.126544], [2.865, 0.157809, 22.653882], [2.862754, 0.157809, 30.842947], [2.860508, 0.157809, 39.032012], [2.858262, 0.157809, 47.221077], [0.030755, 3.055809, 30.841637], [0.028509, 3.055809, 39.030702], [0.026263, 3.055809, 47.219767]]}, "structure_after_relaxing_A": {"symbols": ["O", "O", "O", "O", "O", "O", "O", "O", "O", "O", "O", "O", "O", "O", "O", "O", "O", "O", "O", "O", "O", "O", "O", "O", "O", "O", "O", "O", "O", "O", "O", "O", "O", "Hf", "Hf", "Hf", "Hf", "Hf", "Hf", "Hf", "Hf", "Hf", "Hf", "Hf", "Pb", "Pb", "Pb", "Pb", "Pb", "Pb", "Pb", "Pb", "Pb", "Pb", "Pb", "O", "O", "O", "O", "O", "O", "O", "O", "O", "O", "O", "O", "O", "O", "O", "O", "O", "O", "O", "O", "O", "O", "O", "O", "O", "O", "O", "O", "O", "O", "O", "O", "O", "O", "O", "O", "O", "O", "O", "Zr", "Zr", "Zr", "Hf", "Hf", "Hf", "Hf", "Hf", "Hf", "Hf", "Zr", "Zr", "Zr", "Sr", "Sr", "Sr", "Sr", "Sr", "Sr", "Sr", "Sr", "Sr", "Sr", "Sr", "Sr", "Sr"], "cell": [[5.796, 0.0, 0.0], [0.0, 5.796, 0.0], [-0.0073, 0.0, 49.267688]], "positions": [[1.298997, 1.582422, 48.922772], [1.262358, 1.634279, 7.961385], [1.258026, 1.6396, 16.192777], [4.160358, 1.263721, 8.513689], [4.162235, 1.263947, 16.740282], [1.583365, 4.479783, 48.921596], [1.635642, 4.532279, 7.961385], [1.633089, 4.528949, 16.210356], [4.533642, 4.161721, 8.513689], [4.541587, 4.15677, 16.746385], [0.273821, -0.142352, 2.049805], [0.368362, 0.037661, 10.296921], [0.348912, 0.123762, 18.534921], [2.623823, 2.755648, 2.051841], [2.529638, 2.935661, 10.296921], [2.528388, 2.813335, 18.533799], [1.323865, 1.565096, 4.398283], [1.262358, 1.634279, 12.632458], [1.303038, 1.602967, 20.899994], [4.160174, 1.249042, 3.887562], [4.160358, 1.263721, 12.080154], [4.167374, 1.265562, 20.332935], [1.574115, 4.463201, 4.398102], [1.635642, 4.532279, 12.632458], [1.649634, 4.539821, 20.871301], [4.53377, 4.146626, 3.887273], [4.533642, 4.161721, 12.080154], [4.522876, 4.180456, 20.338021], [5.423604, 5.708644, 6.179926], [5.427638, 5.758339, 14.41569], [3.270614, 2.811778, 6.180393], [3.266362, 2.860339, 14.41569], [3.255177, 2.791923, 22.64615], [0.010775, 0.040742, -0.032696], [0.0, 0.0, 8.237537], [0.00374, -0.010013, 16.471798], [2.898, 2.898, 8.237537], [2.903609, 2.915664, 16.474822], [0.004848, 0.039042, 4.128122], [0.0, 0.0, 12.356306], [0.014951, -0.036477, 20.596565], [2.8931, 2.937229, 4.129135], [2.898, 2.898, 12.356306], [2.906035, 2.930409, 20.595206], [2.958539, 6.031133, 2.049808], [2.926504, 5.728442, 10.296921], [2.952991, 5.866728, 18.554202], [5.734775, 3.133178, 2.049013], [5.767496, 2.830442, 10.296921], [5.79342, 2.755385, 18.522838], [2.874464, 0.150669, 6.173221], [2.869496, 0.067558, 14.41569], [0.023028, 3.049399, 6.17367], [0.028504, 2.965558, 14.41569], [0.04342, 2.76958, 22.646321], [1.26945, 1.662813, 24.437863], [1.257465, 1.649595, 32.579622], [1.255012, 1.650364, 40.767428], [4.169028, 1.282094, 25.015651], [4.142924, 1.257909, 33.199882], [4.13994, 1.258281, 41.387269], [4.131212, 1.217748, 0.190233], [1.711058, 4.595248, 24.443814], [1.647462, 4.538091, 32.579234], [1.645204, 4.539123, 40.767027], [4.527744, 4.175366, 25.041796], [4.532921, 4.146405, 33.199493], [4.531217, 4.146509, 41.386599], [4.56148, 4.116818, 0.188877], [0.415988, 0.106512, 26.757212], [0.413788, 0.094715, 34.944738], [0.409559, 0.097037, 43.130466], [2.486737, 2.986434, 26.742967], [2.477475, 2.992715, 34.928911], [2.475538, 2.995313, 43.112832], [1.249798, 1.639721, 29.106449], [1.2438, 1.640091, 37.294414], [1.234304, 1.650068, 45.469468], [4.160655, 1.247823, 28.492626], [4.154342, 1.248405, 36.674155], [4.145979, 1.245372, 44.865298], [1.641128, 4.549005, 29.105066], [1.633798, 4.547595, 37.294026], [1.637743, 4.557246, 45.470245], [4.554669, 4.15204, 28.487013], [4.544339, 4.155909, 36.673767], [4.546957, 4.153945, 44.86603], [5.41887, 5.914476, 22.6408], [5.378555, 5.700847, 30.835369], [5.374352, 5.701285, 39.023443], [5.388905, 5.704769, 47.209419], [3.314231, 2.804827, 30.852174], [3.310665, 2.803285, 39.03927], [3.293681, 2.802958, 47.217484], [0.011784, -0.042572, 24.709499], [-0.002807, 0.0, 32.889558], [-0.005769, 0.000794, 41.076097], [2.912422, 2.904432, 24.709421], [2.895193, 2.898, 32.889558], [2.893341, 2.898813, 41.075159], [2.88572, 2.939103, -0.028367], [0.000928, -0.00262, 28.797443], [-0.00393, 0.0, 36.98409], [-0.00334, 0.003141, 45.167519], [2.900641, 2.899567, 28.796056], [2.89407, 2.898, 36.98409], [2.887293, 2.900723, 45.163682], [2.932029, 5.647898, 26.743816], [2.927632, 5.638191, 34.936169], [2.924054, 5.639442, 43.122477], [5.767216, 2.718033, 26.752277], [5.759631, 2.740191, 34.937479], [5.757656, 2.741401, 43.124149], [2.88421, 0.145381, 22.640644], [2.864177, 0.159326, 30.842551], [2.860508, 0.157809, 39.032012], [2.868005, 0.167078, 47.215137], [0.032026, 3.054399, 30.840339], [0.028509, 3.055809, 39.030702], [0.01543, 3.065099, 47.21416]]}}, "run_times": ["r²SCAN relaxation of a strained layer in the DFT code, 4 runs (20 atoms): 70 to 112 s each on 16 vCPUs (AMD EPYC, Intel Xeon).", "r²SCAN bands and permittivity of a strained layer in the DFT code, 2 runs (20 atoms): 172 to 202 s each on 16 vCPUs (AMD EPYC, Intel Xeon).", "r²SCAN, HSE06, dielectric-dependent hybrid and spin–orbit levels of a strained layer in the DFT code, 2 runs (20 atoms): 138 to 157 s each on 16 vCPUs (AMD EPYC).", "r²SCAN relaxation of the superlattice (120 atoms): 425 s on 16 vCPUs (Intel Xeon)."]}